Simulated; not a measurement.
{"formula": "Dy5Au2Bi", "space_group": "I4/mcm", "property": "optical response and colour of a metal", "method": {"name": "r²SCAN", "program": "our DFT code", "known_error": "In our tests on 21 metals, its reflectance near 633 nm missed the measured one by 4 percentage points in the median, but by 19 to 28 in copper, TiN and AuAl₂, and in an earlier test by 38 in VN."}, "notes": ["The spectrum is that of independent particles, without local fields or spin–orbit coupling. The free electrons' damping isn't calculated, but taken as 0.1 eV. The transitions between bands are smeared by 0.1 eV, and their lifetimes, which would smooth peaks and dips, are left out.", "A reflectance is a flat surface's at normal incidence, and the colour is that of its mirror reflection in daylight. They and ε are means over polarisations. The film is free-standing and has that mean ε, and the sunlight is AM1.5G. The sphere is far smaller than the wavelength, and a value for a range is a mean over photon energy.", "r²SCAN puts the filled d bands of Au too high, so any transitions from them begin too low, in a true metal by some tenths of an eV. The 4f electrons of Dy are held in the core, so every transition from or to them is missing.", "The lowest plasmon is taken as the first energy at which ε₁ rises through zero with an ε₂ under 2, or under 5 if that zero is sharp. The strongest peak of energy loss can lie far higher. Over 8 eV ε₁ often grazes zero, so the plasmon can be many eV wide, and another zero could have counted. Its energy hasn't been tested against measurement.", "The remaining notes are on the crystal's structure and ground state.", "Dy is calculated as trivalent, with its 4f electrons held in the core, so their moment and levels are left out. Its PAW file is pslibrary's, regenerated with an added f projector that was set by agreement with VASP.", "The ground state's values with spin–orbit coupling are our DFT code's without it, plus the changes that VASP finds in r²SCAN, since our DFT code can't add it with our PAW files that hold 4f electrons in the core."], "structure": {"cell": {"a": 8.094, "c": 13.047}, "sites": [["Dy", "4c", 0, 0, 0], ["Dy", "16l", 0.1541, 0.6541, 0.1399], ["Au", "8h", 0.3619, 0.8619, 0], ["Bi", "4a", 0, 0, 0.25]], "relaxed_in": "r²SCAN", "starting_structure": "a calculated one from the Materials Project"}, "values": {"unscreened_plasma_energy_of_free_electrons_eV": 2.27, "least_unscreened_plasma_energy_over_polarisations_eV": 2.09, "polarisation_of_plasmon_and_onset": "along c", "lowest_plasmon_eV": 13.41, "interband_onset_eV": null, "reflectance_percent": {"450 nm": 38, "550 nm": 45, "633 nm": 50, "650 nm": 51}, "permittivity_at_633_nm": {"ε1": -2.3, "ε2": 13}, "interband_ε2": {"0.5 eV": 51, "0.75 eV": 44, "1 eV": 36, "1.25 eV": 27, "1.5 eV": 19, "2 eV": 12, "3 eV": 9.0, "5 eV": 7.6}, "plasmonic_quality_−ε1/ε2_at_633_nm": 0.18, "colour_CIELAB": {"L*": 73, "a*": 2, "b*": 8, "C*": 8}, "sunlight_absorbed_by_an_opaque_piece_percent": 47, "daylight_through_a_10_nm_film_percent": 39, "width_of_hyperbolic_range_eV": 0.0, "absorption_of_a_small_sphere_in_water_um2_per_um3": {"400 to 700 nm": 22, "700 to 1350 nm": 6.4}, "mean_interband_ε2_from_800_to_2500_nm": 34}, "ground_state": {"method": "r²SCAN", "program": "our DFT code", "energy_above_hull_meV_per_atom": 11, "magnetic_order_without_4f_moments": "none"}, "notes_on_the_results": {"notes": ["The free electrons' plasma energy is 2.27 eV (2.1 across c and 2.6 along c). The plasmon is given for light polarised along c, where the crystal conducts best. That polarisation's ε₁ first rises through zero at 2.75 eV, but with an ε₂ of 7.5 that is too damped to count as a plasmon. The lowest zero that is sharp, or has little loss, is the plasmon at 13.41 eV.", "For light polarised along c, the ε₂ of the transitions between bands is already over 1 at 0.3 eV, the lowest energy that is looked at, so no onset is given. A clear window, in which it stays under 1 just above the plasmon, is looked for only where the plasmon lies under 5 eV.", "At 633 nm, depending on the polarisation, it reflects 48% across c and 55% along c, a contrast of 7 points.", "The absorption of a small sphere of it in water has no strong, clear peak between 0.5 and 5 eV, but rises to 54 μm² per μm³ by 5 eV. The sphere's plasmon needs ε₁ near −3.5 and a small ε₂.", "From 5.10 eV to 5.74 eV, ε₁ is negative for one polarisation and positive for another, and that is the widest of several such stretches. But to count as hyperbolic it has to be larger in size than ε₂ in both, and no such range is 0.05 eV wide. Within that stretch it comes nearest at 5.24 eV, where ε is 0.80 + 7.4i across c and −0.91 + 7.4i along c."]}, "run_times": {"this_property": ["Our DFT code, r²SCAN single point with independent-particle optics (16 atoms, 144 k-points, 167 empty bands): 55 min on 4 vCPUs (AMD EPYC)."]}}